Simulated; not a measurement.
{"formula": "K4P2O7", "space_group": "P6_3/mmc", "property": "relaxed structure and formation energy", "method": {"name": "r²SCAN", "program": "dft", "known_error": "On oxides and halides in our tests, it missed measured formation enthalpies by 0.07 eV per atom and volumes by 1% on average. Its competing phases and elements may have used any of our builds. Put on one zero, their energies agreed within 0.13 meV per atom in nine of ten, but about one magnetic run in fifty ended in another state."}, "notes": ["The hull is built from a list of measured and predicted phases of these elements, in the same method. Most of those were relaxed by a learned potential and then loosely by DFT, which in a few left the potential's cell as it was.", "A label such as K1 counts that element's sites, in the structure's order.", "The formation energy is relative to bcc K, black P (measured enthalpies usually start from red P or else from white P, which lies higher) and O₂ molecules.", "A real form can lie above another if it is made at high pressure or temperature. DFT can also misrank two forms, as r²SCAN puts rutile above anatase, and hcp Co above bcc.", "The gap in r²SCAN is typically 20 to 30% too narrow, by our tests."], "caution": "Some of these results are doubtful; see the notes after them.", "structure": {"cell": {"a": 5.917, "c": 14.882}, "sites": [["K", "2a", 0, 0, 0], ["K", "2b", 0, 0, 0.25], ["K", "4f", "1/3", "2/3", 0.5794], ["P", "4f", "1/3", "2/3", 0.1421], ["O", "2c", "1/3", "2/3", 0.25], ["O", "12k", 0.1909, 0.3818, 0.1136]], "relaxed_in": "r²SCAN", "before_relaxation": {"source": "a measured one from the Crystallography Open Database", "space_group": "P6_3/mmc", "cell": {"a": 6.012, "c": 14.621}, "sites": [["K", "2a", 0, 0, 0], ["K", "2b", 0, 0, 0.25], ["K", "4f", "1/3", "2/3", 0.5911], ["P", "4f", "1/3", "2/3", 0.1452], ["O", "2c", "1/3", "2/3", 0.25], ["O", "12k", 0.1968, 0.3936, 0.1167]]}}, "values": {"formation_energy_eV_per_atom": -2.425, "energy_above_hull_meV_per_atom": 23, "cohesive_energy_eV_per_atom": 4.74, "band_gap_eV": 4.42, "gap_is_direct": true, "least_direct_gap_eV": 4.42, "density_g_per_cm3": 2.43, "volume_Å3_per_atom": 17.35, "magnetic_order": "none", "dimensions_of_bonding": 3, "is_polar": false, "nearest_neighbours_Å": {"P–O": 1.52, "K–O": 2.59}, "neighbours": {"K1": "6 O at 2.59 Å [KO₆ octahedron, angles 82 to 98°]", "K2": "9 O (6 at 2.82 and 3 at 3.42 Å)", "K3": "9 O (6 at 3.01 and 3 at 3.22 Å) and 1 P at 3.30 Å [3 more P at 3.54 Å]", "P": "4 O (3 at 1.52 and 1 at 1.61 Å) and 1 K at 3.30 Å", "O1": "2 P at 1.61 Å (180° apart) and 3 K at 3.42 Å", "O2": "1 P at 1.52 Å and 5 K at 2.59 to 3.22 Å"}, "shortest_distances_of_other_pairs_Å": {"K–K": 3.61}, "lowest_mixture_of_other_formulas": [{"formula": "K5P3O10", "space_group": "C2/c", "share_of_atoms": 0.692, "formation_energy_eV_per_atom": -2.455, "structure_is_by_analogy": true}, {"formula": "K3PO4", "space_group": "Pnma", "share_of_atoms": 0.308, "formation_energy_eV_per_atom": -2.393, "structure_is_from": "the Materials Project"}], "energy_above_that_mixture_meV_per_atom": 11}, "measured": ["Measured at 870 K: a = 6.012 Å and c = 14.621 Å (Powder Diffraction, 2013; COD 3000012). That crystal was hot, and may have another form when cold. The relaxed one has no thermal expansion. The relaxed volume is 1.4% smaller. In the measured cell, the relaxed fractional coordinates put every atom within 0.18 Å of its measured place. One P atom's 4 nearest O in the measured crystal lie at a mean of 1.49 Å, and in the relaxed one the same atoms lie at a mean of 1.54 Å. Either the calculation or the measurement may be at fault, since published coordinates are often much less sure than the cell.", "Measured on K4P2O7 (phase not stated): density 2.33 g/cm³.", "Measured on K4P2O7 (phase not stated): formation enthalpy -3202 kJ/mol."], "notes_on_the_results": {"notes": ["DFT reaches this structure both by itself and after a learned potential has taken the relaxation's first steps. Its relaxation looked for no distortion of lower symmetry, except any that an order of spins or orbitals brings. A separate calculation of its harmonic phonons, in the same method, gave an imaginary mode. That may mean that the crystal would distort at 0 K. These values are for the structure as given.", "Through its 4 O, P shares a corner with 1 P (P–O–P 180°). That count leaves out K.", "The crystal lies 23 meV per atom above another structure of this formula, one built by analogy with a form of K₃LiP₂O₇, in space group C2. That structure has a formation energy of −2.448 eV per atom and 16.8 Å³ per atom, and is listed with 26 atoms in its primitive cell. On its own mesh of k-points, that structure's gap is 4.8 eV in r²SCAN.", "The relaxed crystal is itself among the listed phases, one from the Materials Project, and the Materials Project or the COD lists a sample in its space group.", "No moments survive from a start with parallel spins.", "The band gap is direct, at Γ."]}, "run_times": {"relaxation_and_ground_state": ["The learned potential PET-MAD, first guess at the structure, which DFT may not use (26 atoms): 13 s on 4 vCPUs (Intel Xeon).", "r²SCAN single point, 3 runs (26 atoms): from 28 s to 51 s (both of those: 32 k-points, spin-polarised) on 4 vCPUs, summing to 1.8 min.", "r²SCAN relaxation, 2 runs (26 atoms, 32 k-points): 14 s (5 steps) and 14 s (6 steps) on 4 vCPUs.", "r²SCAN single point with band energies (26 atoms, 32 k-points, bands at 40 k-points): 11 s on 16 vCPUs (AMD EPYC).", "r²SCAN single point with band energies (26 atoms, 32 k-points, bands at 3 k-points): 21 s on 4 vCPUs (Intel Xeon).", "Together these used 14 vCPU-minutes."]}}